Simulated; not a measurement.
{"formula": "Er2Ti2O5S2", "space_group": "I4/mmm", "property": "effective masses", "method": {"name": "r²SCAN without spin–orbit coupling or phonons, as the bare bands' conductivity masses, averaged over each edge's carriers at 300 K", "program": "Our DFT code and BoltzTraP2 26.3.1"}, "notes": ["A carrier's mass is the harmonic mean over directions.", "The distance to the next band is the least at one k-point, among the states within 0.1 eV of the edge.", "Real 4f levels, which are left out, can lie within the gap, and then take the place of a band edge.", "Values are capped at 50 mₑ. A heavier mass is only rough, and the interpolation's noise can make it far too light.", "The remaining notes are on the crystal's structure and ground state.", "Er is calculated as trivalent, with its 4f electrons held in the core, so their moment and levels are left out. Its PAW file is pslibrary's, regenerated with an added f projector that was set by agreement with VASP."], "caution": "Some of these results are doubtful; see the notes after them.", "values": {"electron_mass_mₑ": 0.92, "electron_masses_by_direction_mₑ": {"in the ab plane": 0.61, "along c": "over 50"}, "electron_density_of_states_mass_mₑ": 2.1, "effective_density_of_conduction_states_at_300_K_per_cm3": 7.7e+19, "conduction_bottom_at": "Γ", "distance_to_the_next_conduction_band_eV": 0.02, "hole_mass_mₑ": 0.79, "hole_masses_by_direction_mₑ": {"in the ab plane": 0.53, "along c": "over 50"}, "hole_density_of_states_mass_mₑ": 2.5, "effective_density_of_valence_states_at_300_K_per_cm3": 9.8e+19, "valence_top_at": "Γ", "distance_to_the_next_valence_band_eV": 0.0}, "structure": {"cell": {"a": 3.746, "c": 22.816}, "sites": [["Er", "4e", 0, 0, 0.3334], ["Ti", "4e", 0, 0, 0.0789], ["O", "2a", 0, 0, 0], ["O", "8g", 0, 0.5, 0.1004], ["S", "4e", 0, 0, 0.2053]], "relaxed_in": "r²SCAN", "starting_structure": "a calculated one, made by putting other elements into a structure from the Materials Project or the Crystallography Open Database and relaxing it with the learned potential PET-OMat"}, "ground_state": {"method": "r²SCAN", "program": "our DFT code", "energy_above_hull_meV_per_atom": 0, "magnetic_order_without_4f_moments": "none"}, "notes_on_the_results": {"notes": ["Electrons, whose edge lies at Γ: 0.61 mₑ in the ab plane and 8800 along c, with a harmonic mean of 0.92. Their density-of-states mass, with all bands and valleys, is 2.12 mₑ. At the edge's own wavevector, the next band lies 0.03 eV higher. Among the states within 0.1 eV of the edge, that vertical distance falls to about 0.02 eV.", "Holes, whose edge lies at Γ: 0.53 mₑ in the ab plane and over 530 along c, with a harmonic mean of 0.79. Their density-of-states mass, with all bands and valleys, is 2.48 mₑ. Two bands meet at the edge, to within 5 meV.", "The gap of these bands, 1.01 eV, is well under HSE06's, 1.82, so their edges may be other states than the real ones, or have other shapes.", "The remaining notes are on the crystal's structure and ground state.", "At its size, the gap in r²SCAN is typically 20 to 40% too narrow, by our tests, and can be under half the real one."], "on_the_method": {"known_error": "These bands' gap is far from HSE06's, which our tests don't cover, and a light band's mass can then be off by a factor of two or more."}}, "run_times": {"this_property": ["Our DFT code, r²SCAN single point with band energies, 3 runs (11 atoms, 72 k-points): from 7 s (bands at 2 k-points) to 18 s (bands at 88 k-points) on 4 vCPUs (Intel Xeon), summing to 41 s.", "Our DFT code, r²SCAN single point with band energies, 4 runs (11 atoms, 72 k-points): from 4 s (bands at 257 k-points) to 8 s (bands at 155 k-points) on 16 vCPUs, summing to 22 s.", "BoltzTraP2, band interpolation and Boltzmann transport (11 atoms, 5 bands, 521 irreducible k-points): 12 s on 4 vCPUs (AMD EPYC).", "Together these used 9.4 vCPU-minutes."]}}